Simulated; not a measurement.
{"formula": "TmTaO4", "space_group": "P2/c", "property": "relaxed structure and formation energy", "method": {"name": "r²SCAN", "program": "our DFT code", "known_error": "On compounds of trivalent lanthanides with 4f in the core in our tests, it missed measured volumes by 1.5% and five formation enthalpies by 0.1 eV per atom on average. Its competing phases and elements may have used one too. Put on one zero, their energies agreed within 0.13 meV per atom in nine of ten, but about one magnetic run in fifty ended in another state."}, "notes": ["A learned potential took the relaxation's first steps, and DFT finished it. No distortion of lower symmetry was looked for, except any that an order of spins or orbitals brings, so the crystal may be unstable against one.", "The values with spin–orbit coupling rest on a further run, with no atom moved. All the others leave it out. In our tests on six compounds, our DFT code and VASP differed by 0.01 eV per atom on average in the coupling's effect on the formation energy.", "The hull is built from a list of measured and predicted phases of these elements, in the same method. Most of those were relaxed by a learned potential and then loosely by DFT, which in a few left the potential's cell as it was.", "A label such as O1 counts that element's sites, in the structure's order.", "Tm is calculated as trivalent, with its 4f electrons held in the core, so their moment and levels are left out. Its PAW file is pslibrary's, regenerated with an added f projector that was set by agreement with VASP.", "The gap in r²SCAN is usually too narrow, but the 4f levels that are left out, above all Pr's and Tb's, can really lie inside a wide gap, and make the real one narrower still.", "Its values with spin–orbit coupling are our DFT code's without it, plus the changes that VASP finds in r²SCAN, since our DFT code can't add it with our PAW files that hold 4f electrons in the core."], "caution": "Some of these results are doubtful; see the notes after them.", "structure": {"cell": {"a": 5.058, "b": 5.388, "c": 5.244, "beta": 96.21}, "sites": [["Tm", "2e", 0, 0.2339, 0.25], ["Ta", "2f", 0.5, 0.6988, 0.25], ["O", "4g", 0.2485, 0.0793, 0.5942], ["O", "4g", 0.2647, 0.437, 0.9923]], "relaxed_in": "r²SCAN", "before_relaxation": {"source": "a calculated one from the Materials Project", "space_group": "P2/c", "cell": {"a": 5.06, "b": 5.393, "c": 5.245, "beta": 96.18}, "sites": [["Tm", "2e", 0, 0.2337, 0.25], ["Ta", "2f", 0.5, 0.6988, 0.25], ["O", "4g", 0.2482, 0.0787, 0.5938], ["O", "4g", 0.2647, 0.4371, 0.9932]]}}, "values": {"formation_energy_eV_per_atom": -3.602, "energy_above_hull_meV_per_atom": 0, "band_gap_eV": 4.6, "gap_is_direct": false, "least_direct_gap_eV": 4.98, "density_g_per_cm3": 9.67, "volume_Å3_per_atom": 11.84, "magnetic_order_without_4f_moments": "none", "formation_energy_with_spin_orbit_eV_per_atom": -3.584, "band_gap_with_spin_orbit_eV": 4.54, "least_direct_gap_with_spin_orbit_eV": 4.89, "dimensions_of_bonding": 3, "is_polar": false, "nearest_neighbours_Å": {"Ta–O": 1.87, "Tm–O": 2.25}, "neighbours": {"Tm": "8 O at 2.25 to 2.49 Å", "Ta": "6 O (2 at 1.87, 2 at 1.97 and 2 at 2.21 Å)", "O1": "1 Ta at 1.87 Å and 2 Tm at 2.25 and 2.31 Å", "O2": "2 Ta at 1.97 and 2.21 Å and 2 Tm at 2.28 and 2.49 Å"}, "shortest_distances_of_other_pairs_Å": {"Ta–Ta": 3.39, "Tm–Ta": 3.46, "Tm–Tm": 3.64}, "lowest_mixture_of_other_formulas": [{"formula": "TmTa3O9", "space_group": "P2_1/m", "share_of_atoms": 0.542, "formation_energy_eV_per_atom": -3.322, "structure_is_by_analogy": true}, {"formula": "Tm3TaO7", "space_group": "P-1", "share_of_atoms": 0.458, "formation_energy_eV_per_atom": -3.785, "structure_is_by_analogy": true}], "energy_above_that_mixture_meV_per_atom": -68}, "notes_on_the_results": {"notes": ["The formation energy is relative to hcp Tm (with weak ferromagnetic 5d moments in r²SCAN; another order or stacking of that metal may lie slightly lower), bcc Ta and O₂ molecules.", "Another structure of this formula, one built by analogy with a form of TmNbO₄, in space group C2/c, lies 3 meV per atom above the crystal, which counts as a tie, and has nearly the same volume.", "The relaxed crystal is itself among the listed phases, one from the Materials Project, and the Materials Project or the COD lists a sample in its space group.", "Formation energies here have false steps from one lanthanide to the next. In our tests against measurement, and relative to La₂O₃, the sesquioxides in plain r²SCAN are bound too weakly by 0.4 eV for each Pr, 0.25 for Nd and 0.1 for Sm, and too strongly for Tb to Tm. The steps are smaller in alloys. The energy above the hull mostly cancels these steps. These calculations overstate the lanthanides' contraction. In our r²SCAN tests against measured cells, insulators' volumes were typically 2% too large with Pr or Nd and 1 to 2% too small with Dy to Tm, against 0.5% too large with Y, La or Lu.", "No moments survive from a start with parallel spins.", "The band gap is indirect, from Γ to a point near k = (0.34, 0.5, 0.35). The least direct gap lies at a point near k = (0, 0.07, 0). Here k is in the reciprocal axes of the conventional cell.", "In VASP's r²SCAN, the gap with spin–orbit coupling is 4.54 eV, against 4.60 eV without it."]}, "run_times": {"relaxation_and_ground_state": ["The learned potential PET-OMat, first guess at the structure, which DFT may not use (12 atoms): 10 s on 4 vCPUs (AMD EPYC).", "Our DFT code, r²SCAN single point, 2 runs (12 atoms): 12 s (72 k-points, spin-polarised) and 16 s (280 k-points) on 4 vCPUs (AMD EPYC).", "Our DFT code, r²SCAN relaxation (12 atoms, 72 k-points, 7 steps): 16 s on 4 vCPUs (AMD EPYC).", "Our DFT code, r²SCAN single point with band energies (12 atoms, 72 k-points, bands at 148 k-points): 8 s on 16 vCPUs (AMD EPYC).", "Our DFT code, r²SCAN single point with band energies, 2 runs (12 atoms, 72 k-points): 9 s (bands at 24 k-points) and 11 s (bands at 44 k-points) on 4 vCPUs (AMD EPYC)."]}}